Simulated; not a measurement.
{"title": "Cl* + H* → HCl(g), at two top atoms that face each other across a trough (Ge–Cl and Ge–H) on otherwise H-covered Ge(110)", "sort": "recombinative desorption", "process": "epitaxy on Ge from the vapour, or its doping, pretreatment or contamination", "equation": "Cl* + H* → HCl(g)", "surface": "H-covered Ge(110): unreconstructed. Each dangling bond bears H, except at the reacting site. The site is two top atoms that face each other across a trough (Ge and Ge), of which the first bears Cl and the second H. In the equation, * marks a group on the surface.", "series": [{"series": "recombinative desorption, as the crystal changes (reaction: Cl* + H* → HCl(g); face: (110); cover of the other sites: H; site: two top atoms that face each other across a trough)", "what_changes": "the crystal", "here": "Ge, at two top atoms that face each other across a trough (Ge–Cl and Ge–H)"}, {"series": "recombinative desorption, as the site changes (reaction: Cl* + H* → HCl(g); crystal: Ge; face: (110); cover of the other sites: H)", "what_changes": "the site", "here": "at two top atoms that face each other across a trough (Ge–Cl and Ge–H)"}, {"series": "recombinative desorption, as the reaction changes (crystal: Ge; face: (110); cover of the other sites: H; site: two top atoms that face each other across a trough)", "what_changes": "the reaction", "here": "Cl* + H* → HCl(g), at two top atoms that face each other across a trough (Ge–Cl and Ge–H)"}, {"series": "recombinative desorption, as the site's atoms change (reaction: Cl* + H* → HCl(g); crystal: Ge; face: (110); cover of the other sites: H; site: two top atoms that face each other across a trough)", "what_changes": "the site's atoms", "here": "at two top atoms that face each other across a trough (Ge–Cl and Ge–H)"}], "method": {"slab": "The slab has 5 atomic layers, and was built at the bulk's r²SCAN+rVV10 lattice constants. Its lowest layer is held, as is the underside's ending of H. The top's reconstruction and cover were chosen, and weren't tested against others. For this record DFT relaxed all but the 24 held atoms of the slab's 84 (Ge₆₀H₂₃Cl), in a periodic cell of 12.00 by 11.31 Å at 90° (1.36 nm²) that is 25 Å high.", "dft": "Plane-wave PAW DFT in our DFT code, with a cutoff of 510 eV (around which the plane waves fade out), a 2×2 mesh of k-points shifted from Γ by 0.5 and 0.5 of a step, Gaussian smearing of 0.02 eV and a dipole correction. Each gas is one molecule in a box, at the same cutoff. Structures were converged on r²SCAN+rVV10's own forces, to 0.03 eV/Å unless a doubt says otherwise, by our optimiser, in which a learned potential only chooses the next point. Each energy is then a single point with a search for lower electronic states, magnetic ones included. The values in HSE06-D3(BJ), rev-vdW-DF2 and RPBE are such single points on r²SCAN+rVV10's structures, and not those methods' own minima or saddles. RPBE has no dispersion term, so can put a state that dispersion binds, as it does a large adsorbed molecule, far too high.", "search": "Paths were searched with the potential PET-MAD (PET-MAD-S 1.6, learned from r²SCAN without spin), with D3(BJ) added. From 1 choice of reacting atoms it relaxed 283 poses with the bonds half made, tried to climb from 1 of them to saddles, and drove the bonds from 30 other starts, and found 31 paths, repeats included. One of the lowest paths was then tried in DFT. A path, or another reaction altogether, may exist.", "zero_point_terms": "They are harmonic, from the vibrations of 14 atoms at and around the reacting bonds, with all the others held. Each is for r²SCAN+rVV10's own states, and needn't suit a method whose value is between others."}, "known_errors": ["This sort of step missed our check against measurements. Against 6 measured barriers to the desorption of H₂ from Si, Ge and diamond, and of HCl and HBr from Ge, with zero-point terms added and the lowest of our mechanisms for each, r²SCAN+rVV10 was off by 0.33 eV on average (15% of their mean size), and too high in 4. On the same structures the error was 0.34 eV (15%) in HSE06-D3(BJ), 0.43 eV (19%) in rev-vdW-DF2, 0.49 eV (21%) in RPBE. Of 8 differences over 0.3 eV between those cases, r²SCAN+rVV10 had the right sign in 8, and was off by 0.63 eV (39%) on average. Most of the references rest on desorption peaks with an assumed prefactor, and are uncertain by about 15%. The largest misses, on diamond, are each for one mechanism. ", "In 94 random steps of this kind, a second search with two to four times the tries found a path more than 0.1 eV lower, or one with no barrier, in 6, where barriers averaged 1.0 eV. Six slower ones hadn't ended, and neither search can find a mechanism that wasn't among its routes.", "On our structures, mostly of non-metals, VASP's single points repeated 133 of r²SCAN+rVV10's barriers to 0.008 eV on average (1% of their mean size), and 159 reaction energies to 0.012 eV (1%). A finer k-mesh moved such values by under 0.01 eV on average (under 1%), and by 0.17 eV at most.", "Energies are electronic ones, extrapolated to no smearing, with no zero-point, thermal or entropy terms and no spin–orbit coupling. They hold for this slab and coverage, and the slab's size wasn't varied for this case."], "reacting_bonds": {"where_the_product's_search_began": "the two groups join and leave", "bonds_to_form": ["Cl84–H83"], "bonds_to_break": ["Ge10–H83"], "bonds_free_to_break_or_stay": ["Ge8–Cl84"]}, "outcome": "No path for this step was found, so the barrier is unknown. One search ended thus: “The path has a hump, at which no saddle was found.” The product is the lowest that a separate search with the potential found, relaxed by DFT.", "values": [{"quantity": "barrier", "definition": "No path was found.", "eV": null}, {"quantity": "reaction energy", "definition": "The energy of the products apart less that of the surface before the step. It's negative where the step releases energy. The surface after is the lowest of 3 relaxed forms.", "eV": {"r²SCAN+rVV10": 2.39, "HSE06-D3(BJ)": 2.46, "rev-vdW-DF2": 2.17, "RPBE": 1.77}, "agreement": "The slab's 3 methods with dispersion agree on the sign, and span 0.29 eV, or 12% of r²SCAN+rVV10's value. RPBE, without dispersion, has the same sign as r²SCAN+rVV10.", "zero_point_term_to_add_eV": {"r²SCAN+rVV10": -0.06}}], "states": {"about": "All of these are r²SCAN+rVV10's, unless a key names another method. An atom's number is its place in the cell, and a bonded neighbour is any atom within about 1.3 times the sum of the covalent radii, which at a saddle can be a mere contact. Energies count from the surface before the step, with any arriving gas far away. Stiff vibrations are the harmonic ones above 1300 cm⁻¹, of the atoms around the reacting bonds alone. Bader's charges are left out where their basins were doubtful, and on a slab with covalent bonds between like atoms, where their signs can mislead. Löwdin's are on another scale, and are too positive by the electrons that their orbitals miss, as their mean shows. Atoms' moments are Hirshfeld's. A slab's gap and edges are those of the whole thin slab at its k-points, surface states and underside included, so they aren't the material's own. Those points omit Γ, so they can overstate even the slab's gap, and serve only to compare states. Where a molecule has no bound empty level, its LUMO is a state of its box. The dipole is the whole cell's, and is positive where its positive end is on top.", "in_order": [{"state": "the surface before the step", "is": "a minimum", "energy_eV": 0.0, "lengths_Å": {"Cl84–H83": 3.06, "Ge10–H83": 1.54, "Ge8–Cl84": 2.21}, "stiff_vibrations_per_cm": [2042, 2042, 2049, 2055, 2075], "bonded_neighbours_Å": {"Ge8": "Cl84 2.21, Ge5 2.43, Ge4 2.43, Ge20 2.44", "Ge10": "H83 1.54, Ge1 2.43, Ge2 2.43, Ge22 2.44", "H83": "Ge10 1.54", "Cl84": "Ge8 2.21"}, "loewdin_charges_e": {"Ge8": 0.31, "Ge10": 0.1, "H83": -0.01, "Cl84": -0.28, "mean of all atoms": 0.03}, "gap_eV": {"r²SCAN+rVV10": 2.13, "HSE06-D3(BJ)": 2.48}, "band_edges_from_the_vacuum_eV": {"r²SCAN+rVV10": {"highest_filled": -5.2, "lowest_empty": -3.07}, "HSE06-D3(BJ)": {"highest_filled": -5.37, "lowest_empty": -2.89}}, "dipole_e_Å": -0.17}, {"state": "the surface after the step", "is": "a minimum", "stiff_vibrations_per_cm": [2034, 2036, 2039, 2046], "bonded_neighbours_Å": {"Ge8": "Ge4 2.43, Ge20 2.44, Ge5 2.44", "Ge10": "Ge2 2.43, Ge22 2.44, Ge1 2.44"}, "loewdin_charges_e": {"Ge8": 0.01, "Ge10": 0.01, "mean of all atoms": 0.03}, "moments_muB": {"cell": 0.0, "Ge8": 0.51, "Ge10": -0.51}, "gap_eV": {"r²SCAN+rVV10": 0.81, "HSE06-D3(BJ)": 1.14}, "band_edges_from_the_vacuum_eV": {"r²SCAN+rVV10": {"highest_filled": -4.9, "lowest_empty": -4.09}, "HSE06-D3(BJ)": {"highest_filled": -5.04, "lowest_empty": -3.91}}, "dipole_e_Å": -0.05}, {"state": "the leaving gas", "is": "a molecule of HCl", "lengths_Å": {"Cl84–H83": 1.28}, "stiff_vibrations_per_cm": [2972], "bonded_neighbours_Å": {"H83": "Cl84 1.28", "Cl84": "H83 1.28"}, "loewdin_charges_e": {"H83": 0.28, "Cl84": -0.19, "mean of all atoms": 0.05}, "homo_lumo_gap_eV": {"r²SCAN+rVV10": 7.77, "HSE06-D3(BJ)": 8.29}}]}, "structures": {"about": "Positions in Å of the reacting groups and the atoms that hold them, with the vacuum along +z. The slab is periodic in its plane, so two bonded atoms may be printed a cell apart. The minima and saddles are r²SCAN+rVV10's.", "the surface before the step": "Ge1 0.00 11.31 15.19; Ge2 4.00 11.29 15.21; Ge4 1.97 4.23 15.19; Ge5 6.03 4.23 15.19; Ge8 4.00 5.58 15.13; Ge10 1.99 9.93 15.21; Ge20 4.00 7.09 13.21; Ge22 1.99 8.49 13.24; H83 1.95 9.04 16.47; Cl84 4.00 6.82 16.95", "the surface after the step": "Ge1 0.01 11.28 15.21; Ge2 3.99 11.28 15.21; Ge4 2.01 4.28 15.20; Ge5 5.99 4.28 15.21; Ge8 4.00 5.68 15.22; Ge10 2.01 9.88 15.23; Ge20 4.00 7.08 13.23; Ge22 2.00 8.49 13.23"}, "run_times": ["relaxations with the learned potential PET-MAD and D3(BJ) (84 atoms): 17 s on 8 vCPUs (Intel Xeon).", "search for the step's paths with the learned potential PET-MAD and D3(BJ), 2 runs (84 atoms): 286 to 1,211 s each on 16 vCPUs (AMD EPYC).", "r²SCAN+rVV10 relaxation in our DFT code, with the learned potential PET-MAD choosing the steps, 4 runs (82 to 84 atoms): 86 to 427 s each on 16 vCPUs (AMD EPYC, Intel Xeon).", "r²SCAN+rVV10 single point in our DFT code, with a search for lower electronic states, 5 runs (82 to 84 atoms): 124 to 724 s each on 16 vCPUs (AMD EPYC, AMD EPYC 9755, Intel Xeon).", "r²SCAN+rVV10 search for saddles and their ends in our DFT code, with the learned potential PET-MAD choosing the steps, 2 runs (84 atoms): 16,191 to 20,796 s each on 16 vCPUs (AMD EPYC, Intel Xeon).", "search for the lowest product with the learned potential PET-MAD and D3(BJ) (84 atoms): 56 s on 16 vCPUs (Intel Xeon).", "r²SCAN+rVV10 relaxation of a molecule in our DFT code, with the learned potential PET-MAD choosing the steps (2 atoms): 49 s on 8 vCPUs (Intel Xeon).", "r²SCAN+rVV10 single point of a molecule in our DFT code, with a search for lower electronic states (2 atoms): 14 s on 8 vCPUs (AMD EPYC).", "rev-vdW-DF2 single point of a molecule in our DFT code, with a search for lower electronic states (2 atoms): 37 s on 8 vCPUs (Intel Xeon).", "RPBE single point of a molecule in our DFT code, with a search for lower electronic states (2 atoms): 25 s on 8 vCPUs (Intel Xeon).", "HSE06-D3(BJ) single point of a molecule in our DFT code, with a search for lower electronic states (2 atoms): 37 s on 8 vCPUs (Intel Xeon).", "rev-vdW-DF2 single point in our DFT code, with a search for lower electronic states, 2 runs (82 to 84 atoms): 105 to 305 s each on 16 vCPUs (AMD EPYC, Intel Xeon).", "RPBE single point in our DFT code, with a search for lower electronic states, 2 runs (82 to 84 atoms): 80 to 145 s each on 16 vCPUs (AMD EPYC).", "HSE06-D3(BJ) single point in our DFT code, with a search for lower electronic states, 2 runs (82 to 84 atoms): 22 to 23 s each on one H100.", "r²SCAN+rVV10 force constants by finite differences in our DFT code, 2 runs (82 to 84 atoms): 1,057 to 3,003 s each on 16 vCPUs (AMD EPYC).", "r²SCAN+rVV10 force constants by finite differences in our DFT code (2 atoms): 70 s on 8 vCPUs (Intel Xeon)."]}